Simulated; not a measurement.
{"title": "First ligand exchange, on hydroxylated hexagonal La₂O₃(0001), with 10.0 OH per nm²: TaCl₅ binds at O–H and loses Cl as HCl", "sort": "first ligand exchange", "process": "Steps of this sort occur in a precursor's half-cycle of atomic layer deposition. These molecules and this surface are one of many combinations that were calculated for comparison, and need not be a working process.", "equation": "O–H* + TaCl₅ → O–TaCl₄* + HCl", "notation": "A star marks what is bound to the surface.", "surface": "hydroxylated hexagonal La₂O₃(0001), with 10.0 OH per nm²", "molecules": ["TaCl₅, tantalum pentachloride", "HCl, hydrogen chloride"], "series": [{"series": "on several surfaces: TaCl₅ binds at X–H and loses Cl as HCl", "what_changes": "the surface", "here": "hydroxylated hexagonal La₂O₃(0001), with 10.0 OH per nm²"}, {"series": "on hydroxylated hexagonal La₂O₃(0001), with 10.0 OH per nm²: TaL₅ binds at O–H and loses L as HL", "what_changes": "the ligand L", "here": "Cl"}, {"series": "on hydroxylated hexagonal La₂O₃(0001), with 10.0 OH per nm²: TaCl₅ loses one Cl after another, the first as it arrives from the gas", "what_changes": "the number of ligands already lost", "here": 0}], "method": {"slab": "The slab was cut from the bulk crystal, with 2 layers of five planes, of which the lowest is held. Water was split on it, at places that were sought with the learned potential PET-MAD and ranked in r²SCAN+rVV10. Its top layer is an oxyhydroxide, with one OH in twelve buried. Its back is bare and relaxed. The cell has r²SCAN+rVV10's own lattice constants. The ending has many forms. This is the lowest that a search found in this cell, and an adsorbate may bring about a lower one. For this record DFT relaxed all but the 45 held atoms of the slab's 108 (La₃₆H₁₂O₆₀), in a periodic cell of 11.79 by 11.79 Å at 120° (1.20 nm²) that is 30 Å high.", "dft": "Plane-wave PAW DFT in our DFT code, with a cutoff of 540 eV (around which the plane waves fade out), the Γ point alone, Gaussian smearing of 0.01 eV and a dipole correction. Each gas is one molecule in a box, at the same cutoff. Structures were converged on r²SCAN+rVV10's own forces, to 0.03 eV/Å unless a doubt says otherwise, by our optimiser, in which a learned potential only chooses the next point. Each energy is then a single point with a search for lower electronic states, magnetic ones included. The values in HSE06-D3(BJ), rev-vdW-DF2, RPBE and ωB97M-V are such single points on r²SCAN+rVV10's structures, and not those methods' own minima or saddles. RPBE has no dispersion term, so can put a state that dispersion binds, as it does a large adsorbed molecule, far too high.", "search": "Paths were searched with the potential PET-MAD (PET-MAD-S 1.6, learned from r²SCAN without spin), with D3(BJ) added. From 32 choices of reacting atoms it relaxed 290 poses with the bonds half made, tried to climb from 53 of them to saddles, and drove the bonds from 30 other starts, and found 11 paths, repeats included. The choices were of these sorts: at an OH bonded to two La, with that group's own hydrogen; at an OH bonded to three La, with that group's own hydrogen; at an OH bonded to three La, with the proton of a neighbour, an OH bonded to two La; at an OH bonded to two La, with the proton of a neighbour, an OH bonded to three La; at an OH bonded to three La, with that group's own hydrogen, from a start that also touches an OH bonded to three La. A second learned potential made 167 further searches for saddles and relaxed 200 poses of the adsorbed gas. 5 of the lowest paths were then tried in DFT. The record gives one that runs downhill from the gas if there is one, and otherwise the lowest, preferring those without side reactions. Each saddle has a negative curvature in DFT, and was followed down on both sides. A lower path, or another reaction altogether, may exist. Any barrier between the gas and the path's start wasn't searched for in DFT.", "zero_point_terms": "They are harmonic, from the vibrations of 16 atoms at and around the reacting bonds, with all the others held. Each is for r²SCAN+rVV10's own states, and needn't suit a method whose value is between others.", "warnings": "The optimiser's points go through the program's interface for dynamics, which can warn of a trajectory's energy whenever the search jumps to an unrelated structure. A real change of electronic state at a given structure shows against its single point, and is then listed as a doubt."}, "known_errors": ["This sort of step missed our check against measurements. Against 4 measured apparent activation energies, of silanes with silica's OH and of water with Al–CH₃, with zero-point terms added, r²SCAN+rVV10 was off by 0.27 eV on average (31% of their mean size), and too low in 2. On the same structures the error was 0.26 eV (30%) in HSE06-D3(BJ), 0.28 eV (33%) in rev-vdW-DF2, 0.48 eV (56%) in RPBE. Of 5 differences over 0.3 eV between those cases, r²SCAN+rVV10 had the right sign in 3, and was off by 0.45 eV (55%) on average. One reference was measured in supercritical CO₂, and one is our slope through two measured rates. No barrier of a metal precursor, or on a nitride, was checked. As a rough test of energies, one molecule's ligand exchanges in r²SCAN+rVV10 released this share of a whole cycle's measured heat, which includes the film's condensation: 72% for Al₂O₃.", "In 97 random steps of this kind, searched with one potential, a second search with twice the tries found a path more than 0.1 eV lower, or one with no barrier, in 16, where barriers averaged 0.9 eV. Three slower ones hadn't ended, and neither search can find a mechanism that wasn't among its routes.", "On our structures, mostly of non-metals, VASP's single points repeated 133 of r²SCAN+rVV10's barriers to 0.008 eV on average (1% of their mean size), and 159 reaction energies to 0.012 eV (1%). A finer k-mesh moved such values by under 0.01 eV on average (under 1%), and by 0.17 eV at most.", "Energies are electronic ones, extrapolated to no smearing, with no zero-point, thermal or entropy terms and no spin–orbit coupling. They hold for this slab and coverage, and the slab's size wasn't varied for this case."], "doubts": ["Some of these results are doubtful; see the notes after them."], "reacting_bonds": {"site_and_mechanism": "at an OH bonded to three La, with the proton of a neighbour, an OH bonded to two La", "bonds_to_form": ["H104–Cl111", "Ta109–O93"], "bonds_to_break": ["O101–H104"], "pairs_that_the_search_drew_together": ["H96–O101"], "bonds_free_to_break_or_stay": ["Ta109–Cl111", "O93–H96"]}, "outcome": "One saddle was found on the path. The path's largest rise is from the adsorbed complex to the products apart.", "values": [{"quantity": "barrier, for a later part of the step"}, {"quantity": "saddle's energy from the gas, for a later part of the step"}, {"quantity": "reverse barrier, for a part of the step"}, {"quantity": "largest rise"}, {"quantity": "adsorption energy", "definition": "The energy of the adsorbed complex less that of the reactants apart. It's negative where the gas binds. The value includes a change of the surface's own, in which La55–O82, O65–La77, La75–O91 and O91–H94 parted. Only places near the reacting sites were searched.", "eV": {"r²SCAN+rVV10": -4.1, "HSE06-D3(BJ)": -4.46, "rev-vdW-DF2": -3.58, "RPBE": -2.04, "ωB97M-V": -4.36}, "agreement": "The slab's 4 methods with dispersion agree on the sign, and span 0.88 eV, or 21% of r²SCAN+rVV10's value. RPBE, without dispersion, has the same sign as r²SCAN+rVV10.", "zero_point_term_to_add_eV": {"r²SCAN+rVV10": 0.04}}, {"quantity": "reaction energy", "definition": "The energy of the products apart less that of the reactants apart. It's negative where the step releases energy. The surface after was relaxed from this path's end, and may not be in its lowest form.", "eV": {"r²SCAN+rVV10": -2.22, "HSE06-D3(BJ)": -2.6, "rev-vdW-DF2": -1.98, "RPBE": -1.23, "ωB97M-V": -2.44}, "agreement": "The slab's 4 methods with dispersion agree on the sign, and span 0.62 eV, or 28% of r²SCAN+rVV10's value. RPBE, without dispersion, has the same sign as r²SCAN+rVV10.", "zero_point_term_to_add_eV": {"r²SCAN+rVV10": -0.11}}, {"quantity": "reaction energy to the lowest product found", "definition": "The same equation's energy, to the lowest product found, which DFT relaxed from a like state that this or another case had reached on the same face. This case's series take this value. In it O87 is bonded to Ta109, La78, La75 and La79; O91 is bonded to Ta109, La79 and La76; Ta109 is bonded to O91, O87, Cl114, Cl110, Cl112 and Cl113.", "eV": {"r²SCAN+rVV10": -3.34, "HSE06-D3(BJ)": -3.76, "rev-vdW-DF2": -2.99, "RPBE": -1.75, "ωB97M-V": -3.51}, "agreement": "The slab's 4 methods with dispersion agree on the sign, and span 0.77 eV, or 23% of r²SCAN+rVV10's value. RPBE, without dispersion, has the same sign as r²SCAN+rVV10."}, {"quantity": "reaction energy before anything leaves", "definition": "The energy of the path's end less that of the reactants apart.", "eV": {"r²SCAN+rVV10": -2.54, "HSE06-D3(BJ)": -2.96, "rev-vdW-DF2": -2.28, "RPBE": -1.3, "ωB97M-V": -2.72}, "agreement": "The slab's 4 methods with dispersion agree on the sign, and span 0.68 eV, or 27% of r²SCAN+rVV10's value. RPBE, without dispersion, has the same sign as r²SCAN+rVV10.", "zero_point_term_to_add_eV": {"r²SCAN+rVV10": -0.07}}, {"quantity": "desorption energy of what leaves", "definition": "The energy of the products apart less that of the path's end. It includes the surface's relaxation afterwards, and no barrier to it was searched for.", "eV": {"r²SCAN+rVV10": 0.32, "HSE06-D3(BJ)": 0.37, "rev-vdW-DF2": 0.3, "RPBE": 0.08, "ωB97M-V": 0.28}, "agreement": "The slab's 4 methods with dispersion agree on the sign, and span 0.09 eV, or 28% of r²SCAN+rVV10's value. RPBE, without dispersion, has the same sign as r²SCAN+rVV10.", "zero_point_term_to_add_eV": {"r²SCAN+rVV10": -0.04}}], "notes": ["No rate is given, since the barrier or the vibrations that were calculated don't support one."], "states": {"about": "All of these are r²SCAN+rVV10's, unless a key names another method. An atom's number is its place in the cell, and a bonded neighbour is any atom within about 1.3 times the sum of the covalent radii, which at a saddle can be a mere contact. Energies count from the surface before the step, with any arriving gas far away. An imaginary wavenumber is from DFT's curvature along a direction that the optimiser's model gave, so its size is a lower limit. Stiff vibrations are the harmonic ones above 1300 cm⁻¹, of the atoms around the reacting bonds alone. A slab's gap and edges are those of the whole thin slab at its k-points, surface states and underside included, so they aren't the material's own. Where a molecule has no bound empty level, its LUMO is a state of its box. The dipole is the whole cell's, and is positive where its positive end is on top.", "in_order": [{"state": "the surface before the step", "is": "a minimum", "lengths_Å": {"O101–H104": 0.96, "H96–O101": 2.12, "O93–H96": 0.97}, "stiff_vibrations_per_cm": [3709, 3827, 3847], "bonded_neighbours_Å": {"O93": "H96 0.97, La74 2.48, La78 2.57", "H96": "O93 0.97", "O101": "H104 0.96, La80 2.48, La78 2.50", "H104": "O101 0.96"}, "bader_charges_e": {"O93": -1.32, "H96": 0.56, "O101": -1.28, "H104": 0.53}, "gap_eV": {"r²SCAN+rVV10": 3.76, "HSE06-D3(BJ)": 4.39}, "band_edges_from_the_vacuum_eV": {"r²SCAN+rVV10": {"highest_filled": -4.61, "lowest_empty": -0.85}, "HSE06-D3(BJ)": {"highest_filled": -5.22, "lowest_empty": -0.83}}, "dipole_e_Å": 0.69}, {"state": "the arriving gas", "is": "a molecule of TaCl₅", "lengths_Å": {"Ta109–Cl111": 2.27}, "bonded_neighbours_Å": {"Ta109": "Cl110 2.27, Cl112 2.27, Cl111 2.27, Cl114 2.32, Cl113 2.32", "Cl111": "Ta109 2.27"}, "bader_charges_e": {"Ta109": 2.56, "Cl111": -0.5}, "homo_lumo_gap_eV": {"r²SCAN+rVV10": 3.79, "HSE06-D3(BJ)": 4.69}}, {"state": "the adsorbed complex", "is": "a minimum off the path, the lowest that was found with the gas whole, which may lie at another site", "energy_eV": -4.1, "lengths_Å": {"Ta109–Cl111": 2.36, "Ta109–O91": 1.83, "Cl114–La75": 3.31}, "stiff_vibrations_per_cm": [3715, 3782, 3801], "bonded_neighbours_Å": {"La75": "O70 2.40, O89 2.42, O82 2.43, O69 2.44, O87 2.50, O65 2.53, Cl114 3.31", "O91": "Ta109 1.83, La79 2.51, La76 2.54", "Ta109": "O91 1.83, Cl113 2.35, Cl111 2.36, Cl110 2.37, Cl112 2.45, Cl114 2.51", "Cl111": "Ta109 2.36", "Cl114": "Ta109 2.51, La75 3.31"}, "bader_charges_e": {"La75": 2.14, "O91": -1.19, "Ta109": 2.71, "Cl111": -0.61, "Cl114": -0.69, "sum over the atoms from the gas": -0.48}, "gap_eV": {"r²SCAN+rVV10": 2.47, "HSE06-D3(BJ)": 3.47}, "dipole_e_Å": -0.81, "other_bonds_since_the_reactants": "La75–Cl114, La79–Cl112, O82–H94 and O91–Ta109 formed, and La55–O82, O65–La77, La75–O91 and O91–H94 parted"}, {"state": "the path's start", "is": "a minimum", "energy_eV": -3.38, "lengths_Å": {"H104–Cl111": 1.93, "Ta109–O93": 1.75, "O101–H104": 1.01, "H96–O101": 0.99, "Ta109–Cl111": 5.39, "O93–H96": 2.37}, "other_bonds_since_the_reactants": "La81–Cl110 formed"}, {"state": "the saddle", "is": "a saddle", "energy_eV": -2.5, "lengths_Å": {"H104–Cl111": 1.29, "Ta109–O93": 1.74, "O101–H104": 2.53, "H96–O101": 0.96, "Ta109–Cl111": 5.38, "O93–H96": 2.76}, "angles_deg": {"O101–H104–Cl111": 134, "Ta109–Cl111–H104": 18, "Cl111–Ta109–O93": 88, "H96–O93–Ta109": 85}, "imaginary_wavenumber_per_cm": 246, "stiff_vibrations_per_cm": [2813, 3805, 3839], "bonded_neighbours_Å": {"O93": "Ta109 1.74, La74 2.69, La78 2.78", "H96": "O101 0.96", "O101": "H96 0.96, La80 2.48, La78 2.57, La75 3.00", "H104": "Cl111 1.29", "Ta109": "O93 1.74, Cl112 2.35, Cl114 2.36, Cl110 2.36, Cl113 2.37", "Cl111": "H104 1.29"}, "bader_charges_e": {"O93": -1.05, "H96": 0.54, "O101": -1.3, "H104": 0.33, "Ta109": 2.63, "Cl111": -0.33}, "gap_eV": {"r²SCAN+rVV10": 1.46, "HSE06-D3(BJ)": 2.41}, "dipole_e_Å": 0.04, "other_bonds_since_the_reactants": "La75–O101 formed, and O65–La75 parted"}, {"state": "the path's end", "is": "a minimum", "energy_eV": -2.54, "lengths_Å": {"H104–Cl111": 1.3, "Ta109–O93": 1.73, "O101–H104": 3.25, "H96–O101": 0.96, "Ta109–Cl111": 5.24, "O93–H96": 2.87}, "stiff_vibrations_per_cm": [2683, 3827, 3839], "bonded_neighbours_Å": {"O93": "Ta109 1.73, La74 2.71, La78 2.79", "H96": "O101 0.96", "O101": "H96 0.96, La80 2.47, La78 2.51, La75 2.93", "H104": "Cl111 1.30", "Ta109": "O93 1.73, Cl114 2.35, Cl110 2.36, Cl113 2.36, Cl112 2.38", "Cl111": "H104 1.30"}, "bader_charges_e": {"O93": -1.04, "H96": 0.54, "O101": -1.3, "H104": 0.34, "Ta109": 2.63, "Cl111": -0.36}, "gap_eV": {"r²SCAN+rVV10": 1.36, "HSE06-D3(BJ)": 2.32}, "dipole_e_Å": 0.09, "other_bonds_since_the_reactants": "La75–O101 formed, and O65–La75 parted"}, {"state": "the surface after the step", "is": "a minimum", "lengths_Å": {"Ta109–O93": 1.74, "H96–O101": 0.96, "O93–H96": 2.8}, "stiff_vibrations_per_cm": [3804, 3839], "bonded_neighbours_Å": {"O93": "Ta109 1.74, La74 2.69, La78 2.73", "H96": "O101 0.96", "O101": "H96 0.96, La80 2.49, La78 2.53, La75 2.92", "Ta109": "O93 1.74, Cl112 2.35, Cl114 2.35, Cl113 2.36, Cl110 2.38"}, "bader_charges_e": {"O93": -1.05, "H96": 0.55, "O101": -1.31, "Ta109": 2.63}, "gap_eV": {"r²SCAN+rVV10": 1.5, "HSE06-D3(BJ)": 2.44}, "band_edges_from_the_vacuum_eV": {"r²SCAN+rVV10": {"highest_filled": -5.43, "lowest_empty": -3.93}, "HSE06-D3(BJ)": {"highest_filled": -6.04, "lowest_empty": -3.6}}, "dipole_e_Å": 0.13, "other_bonds_since_the_reactants": "La75–O101 formed"}, {"state": "the leaving gas", "is": "a molecule of HCl", "lengths_Å": {"H104–Cl111": 1.28}, "stiff_vibrations_per_cm": [2975], "bonded_neighbours_Å": {"H104": "Cl111 1.28", "Cl111": "H104 1.28"}, "bader_charges_e": {"H104": 0.29, "Cl111": -0.29}, "homo_lumo_gap_eV": {"r²SCAN+rVV10": 7.77, "HSE06-D3(BJ)": 8.29}}]}, "structures": {"about": "Positions in Å of the reacting groups and the atoms that hold them, with the vacuum along +z. The slab is periodic in its plane, so two bonded atoms may be printed a cell apart. The minima and saddles are r²SCAN+rVV10's.", "the path's start": "La74 2.16 7.98 15.88; La75 -3.92 11.58 15.77; La78 0.00 10.99 15.70; La80 -2.15 8.01 15.76; La81 3.82 11.67 15.89; O93 1.60 9.82 17.74; H96 -0.52 8.77 17.78; O101 -1.13 9.53 17.64; H104 -1.83 9.44 18.37; Ta109 1.92 10.08 19.44; Cl110 3.86 11.48 19.32; Cl111 -3.33 8.84 19.43; Cl112 0.31 8.87 20.56; Cl113 0.71 12.05 19.88; Cl114 3.47 8.38 19.95", "the saddle": "La74 2.04 7.98 15.88; La75 -3.72 11.64 15.91; La78 -0.02 11.03 15.69; La80 -2.09 8.02 15.94; La81 3.92 11.56 15.79; O93 1.30 9.74 17.77; H96 -1.36 10.31 18.22; O101 -1.68 10.00 17.37; H104 -2.57 8.98 19.50; Ta109 1.48 9.95 19.49; Cl110 3.25 11.51 19.67; Cl111 -3.75 8.83 20.00; Cl112 -0.15 8.55 20.42; Cl113 0.01 11.76 19.87; Cl114 3.07 8.30 20.06", "the path's end": "La74 2.03 7.98 15.88; La75 -3.71 11.63 15.91; La78 -0.02 11.03 15.69; La80 -2.10 8.01 15.93; La81 3.92 11.56 15.78; O93 1.26 9.73 17.80; H96 -1.53 10.17 18.23; O101 -1.68 10.04 17.28; H104 -2.39 8.79 20.20; Ta109 1.42 9.92 19.51; Cl110 3.13 11.52 19.71; Cl111 -3.68 8.87 20.11; Cl112 -0.18 8.42 20.43; Cl113 -0.12 11.64 19.96; Cl114 3.03 8.30 20.09"}, "notes_on_the_results": {"doubts": ["The path's start lies 0.71 eV above the adsorbed complex. No path up to it was converged, so a higher saddle may lie there. Or a much easier way may start from that complex.", "At the path's start Ta109–Cl111 parted already. No saddle was located for that, and one may lie higher.", "By the adsorbed complex, O65–La77 and O91–H94 parted too. The equation doesn't show that, and the energies include it.", "At the saddle none of the step's own bonds is clearly forming or breaking: each is either well beyond a bond's length or little changed by the unstable mode, in which H104 moves most. So it's either a very loose saddle or that of another motion on the way, such as a group's turning. Values that rest on it are this path's, and a better path may lie lower.", "The path starts where O93–H96 parted already. No path up to there was converged, so a higher saddle may come first.", "This path's product lies 1.1 eV above the lowest that was found in r²SCAN+rVV10, so the rise to it is this path's alone, and the step's may be far lower."]}, "run_times": ["search for the step's paths with the learned potential PET-MAD and D3(BJ), 2 runs (114 atoms): 3,318 to 5,543 s each on 16 vCPUs (AMD EPYC, Intel Xeon).", "first guesses at the step's saddles with the learned potential PET-MAD and D3(BJ), 2 runs (114 atoms): 241 to 452 s each on 16 vCPUs (AMD EPYC, Intel Xeon).", "searches for saddles and their ends with a learned potential, and not DFT, 6 runs (114 atoms): 29 to 356 s each on one shared H100.", "turning groups about their bonds, with no energies, 2 runs: 3 s each on 4 vCPUs (AMD EPYC, Intel Xeon).", "relaxations with a learned potential, and not DFT, 3 runs (112 to 114 atoms): 30 to 52 s each on one shared H100.", "checks of the proposed structures with the learned potential PET-MAD and D3(BJ), 3 runs (114 atoms): 75 to 2,577 s each on 8 vCPUs (AMD EPYC).", "r²SCAN+rVV10 relaxation in our DFT code, with the learned potential PET-MAD choosing the steps, 15 runs (108 to 114 atoms): 56 to 177 s each on 16 vCPUs (AMD EPYC, AMD EPYC 9755, Intel Xeon).", "r²SCAN+rVV10 single point in our DFT code, with a search for lower electronic states, 18 runs (108 to 114 atoms): 65 to 285 s each on 16 vCPUs (AMD EPYC, AMD EPYC 9755, Intel Xeon, Intel Xeon 6975P-C).", "r²SCAN+rVV10 relaxation of a molecule in our DFT code, with the learned potential PET-MAD choosing the steps, 3 runs (2 to 6 atoms): 15 to 24 s each on 8 vCPUs (AMD EPYC, Intel Xeon).", "r²SCAN+rVV10 single point of a molecule in our DFT code, with a search for lower electronic states, 3 runs (2 to 6 atoms): 23 to 43 s each on 8 vCPUs (AMD EPYC, AMD EPYC 9755, Intel Xeon).", "r²SCAN+rVV10 search for saddles and their ends in our DFT code, with the learned potential PET-MAD choosing the steps, 4 runs (114 atoms): 3,736 to 21,546 s each on 16 vCPUs (AMD EPYC, Intel Xeon).", "search for the lowest product with the learned potential PET-MAD and D3(BJ) (114 atoms): 607 s on 16 vCPUs (AMD EPYC).", "relaxations with the learned potential PET-MAD and D3(BJ) (112 atoms): 108 s on 16 vCPUs (AMD EPYC).", "rev-vdW-DF2 single point in our DFT code, with a search for lower electronic states, 4 runs (108 to 114 atoms): 61 to 176 s each on 16 vCPUs (AMD EPYC, AMD EPYC 9755).", "RPBE single point in our DFT code, with a search for lower electronic states, 4 runs (108 to 114 atoms): 53 to 221 s each on 16 vCPUs (AMD EPYC, AMD EPYC 9755, Intel Xeon).", "HSE06-D3(BJ) single point in our DFT code, with a search for lower electronic states, 3 runs (112 to 114 atoms): 15 to 16 s each on one H100.", "ωB97M-V single point in our DFT code, with a search for lower electronic states, 3 runs (112 to 114 atoms): 34 to 43 s each on one H100.", "rev-vdW-DF2 single point of a molecule in our DFT code, with a search for lower electronic states, 3 runs (2 to 6 atoms): 17 to 39 s each on 8 vCPUs (AMD EPYC 9755, Intel Xeon).", "RPBE single point of a molecule in our DFT code, with a search for lower electronic states, 3 runs (2 to 6 atoms): 5 to 23 s each on 8 vCPUs (AMD EPYC, AMD EPYC 9755, Intel Xeon).", "HSE06-D3(BJ) single point of a molecule in our DFT code, with a search for lower electronic states, 3 runs (2 to 6 atoms): 13 to 58 s each on 8 vCPUs (AMD EPYC 9755, Intel Xeon).", "ωB97M-V single point of a molecule in our DFT code, with a search for lower electronic states, 3 runs (2 to 6 atoms): 51 to 98 s each on 8 vCPUs (AMD EPYC 9755, Intel Xeon).", "HSE06-D3(BJ) single point in our DFT code, with a search for lower electronic states (108 atoms): 20 s on one H200.", "ωB97M-V single point in our DFT code, with a search for lower electronic states (108 atoms): 35 s on one H200.", "r²SCAN+rVV10 force constants by finite differences in our DFT code, 8 runs (108 to 114 atoms): 699 to 1,780 s each on 16 vCPUs (AMD EPYC, AMD EPYC 9755, Intel Xeon).", "r²SCAN+rVV10 force constants by finite differences in our DFT code, 3 runs (2 to 6 atoms): 21 to 253 s each on 8 vCPUs (AMD EPYC, AMD EPYC 9755, Intel Xeon).", "rev-vdW-DF2 single points on 4 structures in our DFT code, with a search for lower electronic states (114 atoms): 324 s on 16 vCPUs (Intel Xeon).", "RPBE single points on 4 structures in our DFT code, with a search for lower electronic states (114 atoms): 305 s on 16 vCPUs (Intel Xeon).", "HSE06-D3(BJ) single points on 4 structures in our DFT code, with a search for lower electronic states (114 atoms): 81 s on one H100.", "ωB97M-V single points on 4 structures in our DFT code, with a search for lower electronic states (114 atoms): 187 s on one H100."]}